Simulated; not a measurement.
{"formula": "Rb3PaPu2Se6", "space_group": "C2/m", "property": "orbital make-up of the electronic states", "method": {"name": "r²SCAN+rVV10, with Löwdin's projections of the states", "program": "our DFT code", "known_error": "In our tests on 61 crystals, our DFT code and VASP agreed within 0.05 eV on a centre and 1 point on a share nine times in ten, but another choice of orbitals often changes a share by 10 to 60% of itself, and typically moves a centre by 0.1 eV, or by 0.3 for an early metal's d and 0.7 for a metal's p."}, "notes": ["Our DFT code projects the states on free atoms' orbitals, made orthogonal by Löwdin's method, and our own script averages over energy, so counts and shares are approximate.", "A shell's centre is the mean energy of the middle 80% of its filled states, over all its element's atoms, and its marks are the means around their 10% and 90% points. Its count includes its share of the bonds, so a formally empty shell has one too.", "Energies are from the Fermi level, and states are counted down to −12 eV, or −17 for Rb 4p, Pa 6d, Pu 6d and Se 4p. A shell may have gaps between its marks, so its centre is a mean and needn't be a level. Weight in a distant band can pull a mark far out, and the centre too.", "In reality the 5f states of Pa and Pu are much changed by spin–orbit coupling and by correlation, which are left out, so their figures are only a rough guide.", "Densities of states are of both spins, and are converged to about 5%, except beside narrow peaks and in dips. Those at the Fermi level are averaged over about 0.1 eV, so beside a steep edge they take in its tail.", "The empty d shell of Rb isn't projected on, though those of Ca, Sr and Ba are. So the other atoms' figures take in part of that weight, and can read up to about a fifth higher than they would beside one of those three.", "The rest of the states lies in shells that aren't named, such as most elements' outer s, or in no orbital, as between the atoms. Most metals' empty p shells aren't projected on, so their neighbours' counts and shares take in part of that weight.", "The d shells of Pa and Pu are wide enough to take in part of the neighbours' states, so their weight in the filled states and at the Fermi level can be too high.", "These states are calculated without spin–orbit coupling, which would split Rb 4p and Se 4p.", "The remaining notes are on the crystal's structure and ground state.", "Few compounds of Pa have been made, so a missing competing phase is likelier than usual.", "A partly filled 5f shell has several states in r²SCAN, and a calculation can end in one that is up to 0.1 eV per atom above the lowest, with another gap and another ranking of the magnetic orders.", "The ground state's moments on protactinium and plutonium are the spins alone, without the orbital moments that spin–orbit coupling brings. The real moments on protactinium and plutonium, and their order, may be quite different, or they may vanish.", "r²SCAN+rVV10 can give a metal moments that are too large, or that the real one lacks, and can choose the wrong order."], "caution": "The crystal's structure or ground state is in some doubt; see the notes after the results.", "values": {"filled_shells": {"Rb 4p": {"electrons_per_atom": 6.0, "centre_eV": -12.54, "lower_mark_eV": -13.0, "upper_mark_eV": -12.4}, "Pa 6d": {"electrons_per_atom": 2.4, "centre_eV": null, "lower_mark_eV": null, "upper_mark_eV": -2.9}, "Pa 5f": {"electrons_per_atom": 1.8, "centre_eV": -1.39, "lower_mark_eV": -3.4, "upper_mark_eV": -0.4}, "Pu 6d": {"electrons_per_atom": 1.8, "centre_eV": null, "lower_mark_eV": null, "upper_mark_eV": -3.0}, "Pu 5f": {"electrons_per_atom": 5.5, "centre_eV": -0.9, "lower_mark_eV": -2.0, "upper_mark_eV": -0.3}, "Se 4p": {"electrons_per_atom": 4.7, "centre_eV": -3.57, "lower_mark_eV": -4.6, "upper_mark_eV": -2.8}}, "states_at_the_fermi_level_per_eV_per_atom": 0.8, "mean_states_per_eV_per_atom_in_ranges_from_the_fermi_level": {"−1.5 to 0 eV": 0.67, "−0.3 to 0 eV": 0.29, "0 to 0.3 eV": 0.35, "0 to 1.5 eV": 1.06}, "shares_at_the_fermi_level_percent": {"Pu 5f": 82, "Pa 5f": 8, "Pa 6d": 3, "Pu 6d": 3, "Se 4p": 1, "the rest": 2}, "states_at_the_fermi_level_per_eV_per_atom_of_its_element": {"Pa 6d": 0.32, "Pa 5f": 0.79, "Pu 6d": 0.16, "Pu 5f": 3.92, "Se 4p": 0.023}}, "structure": {"cell": {"a": 7.466, "b": 13.005, "c": 8.264, "beta": 107.68}, "sites": [["Rb", "2a", 0, 0, 0], ["Rb", "4g", 0, 0.3307, 0], ["Pa", "2d", 0, 0.5, 0.5], ["Pu", "4h", 0, 0.1664, 0.5], ["Se", "4i", 0.2419, 0, 0.7009], ["Se", "8j", 0.2287, 0.3379, 0.7008]], "relaxed_in": "r²SCAN+rVV10", "starting_structure": "a calculated one from the Alexandria database"}, "ground_state": {"method": "r²SCAN+rVV10", "program": "our DFT code", "energy_above_hull_meV_per_atom": 0, "magnetic_order": "ferromagnetic", "kind_of_order_is_decided_in_this_method": false}, "notes_on_the_results": {"notes": ["Part of Pa 6d lies far down, among the s bands, which pull its lower mark down to −13.7 eV, and can pull its centre too, which comes out at −5.07 eV, so neither is given as a value.", "Part of Pu 6d lies far down, among the s bands, which pull its lower mark down to −13.7 eV, and can pull its centre too, which comes out at −5.36 eV, so neither is given as a value.", "Within 1.5 eV of the Fermi level the density of states, per eV and atom and averaged over about 0.1 eV, is highest (2.35) at +1.20 eV. It stays above half of that from +1.02 to +1.43 eV. Unaveraged, it is under 0.002, as in a gap or a very light band, from about −0.38 to −0.13 eV.", "The remaining notes are on the crystal's structure and ground state.", "The magnetic order is undecided, since the states that were compared may fill their orbitals differently.", "The ground state's Fermi level lies less than 0.1 eV above a gap of about 0.3 eV, with 1 electron between them for every 12 atoms. r²SCAN puts the filled 5f levels of protactinium and plutonium too high and the empty ones too low, which can close a gap, and then makes its magnetic order unreliable."]}, "run_times": {"this_property": ["Our DFT code, r²SCAN+rVV10 single point with density of states (12 atoms, 180 k-points, 1,089-point k-mesh for the density of states, spin-polarised): 7.2 min on 16 vCPUs (AMD EPYC)."]}}